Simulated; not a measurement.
{"formula": "SrH2", "space_group": "Pnma", "property": "elastic stiffness", "method": {"name": "r²SCAN, from the stresses under strains of about 1% with the atoms relaxed, at 0 K", "program": "dft", "known_error": "In our tests of r²SCAN on semiconductors and insulators without moments, the bulk modulus was typically 6% from the measured one (167 crystals), and the shear modulus 4%, mostly too high (57)."}, "notes": ["The constants are the independent ones, in Voigt's notation, with x along a and y in the plane of a and b.", "The first three moduli are a polycrystal's, as Hill's means of Reuss's and Voigt's bounds, and they give the sound speeds and the Debye temperature. The hydrostatic bulk modulus is a single crystal's, in the limit of zero pressure. The minimum conductivity is Cahill's estimate of what vibrations alone would carry in the same solid fully disordered, at high temperature, and isn't the crystal's.", "An elastically stable crystal can still have unstable vibrations.", "The remaining notes are on the crystal's structure and ground state.", "The gap in r²SCAN is typically 20 to 30% too narrow, by our tests."], "structure": {"cell": {"a": 6.347, "b": 3.842, "c": 7.301}, "sites": [["Sr", "4c", 0.2393, 0.25, 0.1119], ["H", "4c", 0.3551, 0.25, 0.4281], ["H", "4c", 0.473, 0.25, 0.8224]], "relaxed_in": "r²SCAN", "starting_structure": "a measured one, of the deuterated compound, from the Crystallography Open Database"}, "values": {"bulk_modulus_GPa": 39.4, "shear_modulus_GPa": 26.6, "young_modulus_GPa": 65.1, "poisson_ratio": 0.22, "elastically_stable": true, "elastic_constants_GPa": {"C11": 70.1, "C12": 17.1, "C13": 19.6, "C22": 78.4, "C23": 27.1, "C33": 80.2, "C44": 22.7, "C55": 29.5, "C66": 26.4}, "density_g_per_cm3": 3.34, "hydrostatic_bulk_modulus_GPa": 39.2, "bulk_modulus_bounds_GPa": [39.2, 39.6], "shear_modulus_bounds_GPa": [26.4, 26.7], "universal_anisotropy_index": 0.07, "bulk_over_shear_modulus": 1.48, "young_moduli_along_x_y_z_GPa": [63.7, 67.6, 68.0], "linear_compressibilities_along_x_y_z_per_TPa": [10.3, 8.01, 7.25], "longitudinal_sound_speed_km_per_s": 4.73, "transverse_sound_speed_km_per_s": 2.82, "mean_sound_speed_km_per_s": 3.12, "debye_temperature_K": 378, "minimum_lattice_thermal_conductivity_W_per_m_K": 0.96}, "measured": ["Measured on SrH2 (P63/mmc): bulk modulus 42.4 GPa (extrapolated to zero pressure from above about 7 GPa, at room temperature, by x-ray diffraction under compression, on a powder).", "Measured: density 3.26 g/cm³ (orthorhombic)."], "ground_state": {"method": "r²SCAN", "program": "dft", "energy_above_hull_meV_per_atom": 0, "magnetic_order": "none"}, "run_times": {"this_property": ["r²SCAN relaxation in a fixed cell for the elastic constants, 6 runs (12 atoms, 108 k-points): from 5 s (3 steps) to 9 s (4 steps) on 16 vCPUs (AMD EPYC), summing to 44 s.", "r²SCAN relaxation in a fixed cell for the elastic constants (12 atoms, 108 k-points, 1 step): 9 s on 4 vCPUs (AMD EPYC).", "Together these used 12 vCPU-minutes."]}}